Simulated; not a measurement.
{"subject": "Diffusion of one W adatom on W(100)", "series": ["Adatoms on W(100), in which the adatom changes", "W adatoms on metals' bcc (100) faces, in which the substrate's metal changes", "Metals' own adatoms on metals' bcc (100) faces, in which the metal changes"], "substrate": "The cell has W₉₆ and one adatom, in 12.65 × 12.65 Å at 90°, and is 23.4 Å high. It was cut from the bcc crystal (a = 3.162 Å in r²SCAN+rVV10), and its lowest 32 atoms are held. The clean slab was relaxed in each semilocal method, also from one random shake, after which it distorted by up to 0.27 Å in r²SCAN+rVV10 (which lowers the cell by 1.60 eV). Each method keeps its own lowest structure, and the others' began from r²SCAN+rVV10's. No other reconstruction was tried, whatever the real face does.", "method": {"r²SCAN+rVV10": "Plane-wave PAW in the DFT code, with a cutoff of 450 eV (the middle of a smooth one), 3 × 3 k-points centred on Γ, Gaussian smearing of 0.15 eV extrapolated to zero, and a dipole correction. Spin is collinear, with a free moment. Each site and saddle is converged to 0.03 eV/Å on DFT's own forces, and each saddle's DFT curvature along its path is negative or nearly zero, unless a doubt says otherwise. Forces had an SCF tolerance of 1e-6 eV an atom, which is looser than the default. Each energy had the default, and the program's search for lower electronic states. In a magnetic slab that search keeps the order of the slab's moments.", "PBEsol": "Converged in the same way at its own lattice constant (-0.2%), with a cutoff of 420 eV. Its points began at r²SCAN+rVV10's, and it had no search of its own for other sites or paths.", "RPBE": "Converged in the same way at its own lattice constant (+1.1%), with a cutoff of 420 eV. r²SCAN+rVV10's points didn't give its barriers, so it had a search of its own, from those paths.", "search": "The learned potential PET-MAD-S v1.6.0 and then PET-OMAD-S v1.0.0, corrected to this case's 118 r²SCAN+rVV10 points, proposed the structures. From 9 unlike places it found 8 sites and traced 49 paths between sites, and 6 exchanges with one surface atom, of which DFT followed the lowest if it came within about 0.6 eV of the hops. Every energy here is DFT's, but which sites a saddle joins, and the stability of each point in other directions, rest on that corrected potential.", "left_out": "The energies have no zero-point or thermal part, and no spin–orbit coupling. The cell is neutral, and the surface has no defects but those named."}, "known_errors": ["Against 87 measured barriers on flat faces, mostly of metals, r²SCAN+rVV10's median error is 26% (0.08 eV), more often too high than too low, which misses our mark of 20%. Between cases that share an adatom or a substrate and differ by over 0.1 eV, it has the right order in 169 of 186 pairs, with a mean error of 47% of the mean difference. The measurements have errors too, and those of different laboratories sometimes differ severalfold. On the 67 that all three have, the median errors are 25% in r²SCAN+rVV10, 26% in PBEsol and 19% in RPBE.", "Against 26 measured adsorption energies of metal atoms, nearly all on metals, r²SCAN+rVV10's median error is 26% (0.53 eV; always guessing the measured median gives 15%), and it binds too strongly in 21. That misses our mark of 10%.", "A harder search from other starts, begun on another potential, was made for 24 random cases of this sort. It changed none of 31 barriers by over 0.03 eV, and 2 more had a value in only one of the searches. Rearranged structures are only met by chance, and it met one over 0.1 eV below the usual search's lowest in 1 of those cases. In one its lowest site was 1.6 eV (20%) higher.", "In 15 random cases on flat metals, two more layers with a finer k-mesh and more vacuum changed barriers by a mean of 0.01 eV (2% of their mean size) and at most 0.03 eV, and adsorption energies by a mean of 0.04 eV (1% or less of their mean size) and at most 0.14 eV. In 1 case the larger cell gave no barrier. In one more the two cells' lowest sites were unlike structures, 2.8 eV apart.", "In 11 random cases on flat metals, a wider cell changed barriers by a mean of 0.01 eV (3% of their mean size) and at most 0.07 eV, and adsorption energies by a mean of 0.04 eV (1% of their mean size) and at most 0.11 eV. In one more the two cells' lowest sites were unlike structures, 1.1 eV apart."], "meanings": "An adsorption energy is from the clean slab and the free atom, and is negative where the atom binds. A barrier for hopping is the highest saddle on the lowest route that was found from the adatom's lowest site to a copy of it, less that site's energy. A structure counts as rearranged, and not as a site, if an atom of the slab has left its place, or if the adatom lies over 2 Å below where it would touch the slab from above (by covalent radii). In an exchange the adatom takes a surface atom's place, and that atom becomes the adatom. Its barrier also counts from the lowest site.", "doubts": ["Some of these results are doubtful; see the notes after them."], "energies_eV": {"barrier for hopping, in the easiest direction": {"r²SCAN+rVV10": 1.938, "PBEsol": 1.92, "RPBE": 1.935}, "barrier for exchange with a surface atom": {"r²SCAN+rVV10": 2.207, "PBEsol": 2.009, "RPBE": 2.079}, "adsorption energy": {"r²SCAN+rVV10": -7.75, "PBEsol": -8.711, "RPBE": -7.257}}, "agreement_between_methods": ["The barrier for hopping spans 0.018 eV among these 3 methods, or 1% of their mean size.", "The adsorption energy spans 1.454 eV among these 3 methods, or 18% of their mean size.", "Of the easiest hop and exchange, the easiest hop is lower in r²SCAN+rVV10, PBEsol and RPBE.", "They agree on the sign of each energy that more than one of them gives."], "rates_per_second": {"about": "At 25, 100, 250 and 400 °C, for crossing one copy of that saddle from the site that its barrier counts from, by transition-state theory with no tunnelling or recrossing. Every method takes r²SCAN+rVV10's prefactors, which treat the adatom alone, on a held slab, as a quantum harmonic oscillator. The prefactors haven't been checked against measurements, and an error of 0.1 eV in a barrier changes a rate 49-fold at 25 °C and 5.6-fold at 400 °C.", "hopping, in the easiest direction": {"prefactor": "2.6e12, 2.6e12, 2.6e12, 2.6e12 (from vibrations of 3.4, 3.4 and 5.0 THz at the site, and 4.3 and 5.1 THz across the saddle)", "r²SCAN+rVV10": "4.6e-21, 1.8e-14, 5.7e-7, 8.2e-3", "PBEsol": "9.3e-21, 3.1e-14, 8.4e-7, 1.1e-2", "RPBE": "5.2e-21, 1.9e-14, 6.0e-7, 8.6e-3", "fastest_over_slowest": "2, 1.8, 1.5, 1.4"}, "exchange with a surface atom": {"prefactor": "2.6e12, 2.6e12, 2.6e12, 2.6e12 (assumed to be that for hopping in the easiest direction, so these rates may be tenfold off or more)", "r²SCAN+rVV10": "1.3e-25, 4.1e-18, 1.4e-9, 7.9e-5", "PBEsol": "2.9e-22, 1.9e-15, 1.2e-7, 2.4e-3", "RPBE": "1.9e-23, 2.2e-16, 2.5e-8, 7.2e-4", "fastest_over_slowest": "2.2e3, 4.7e2, 81, 30"}}, "routes_in_r²SCAN+rVV10": {"barrier for hopping, in the easiest direction": "Routes of this height span the whole plane. On the corrected potential one of them has 2 moves, of 3.1 and 3.1 Å, and advances by (3.2, 3.2) Å.", "barrier for exchange with a surface atom": "On the corrected potential the W atom that is pushed out ends 4.5 Å from where the adatom was."}, "sites_and_saddles_in_r²SCAN+rVV10": {"lowest site": {"place": "0.3 Å from a fourfold hollow", "nearest_neighbours_A": "1 W at 2.55, 2 W at 2.57, 1 W at 2.62, 1 W at 2.96", "height_over_the_clean_slab's_outermost_atom_A": 1.42, "most_displaced_atom_of_the_slab": "W, by 0.55 Å", "adatom's_Bader_charge_e": -0.41, "adatom's_Hirshfeld_moment_muB": 0.01, "cell's_moment_muB": 12.8, "change_in_the_work_function_eV": -0.3, "atoms_around_the_adatom_A": "W 0.00 0.00 0.00; W -1.50 1.50 -1.41; W 1.46 1.59 -1.40; W -1.60 -1.46 -1.40; W 1.57 -1.57 -1.39; W 0.00 0.00 -2.96"}, "saddle of the hop": {"energy_over_the_lowest_site_eV": 1.938, "nearest_neighbours_A": "1 W at 2.37, 1 W at 2.39, 1 W at 2.58", "height_over_the_clean_slab's_outermost_atom_A": 0.89, "most_displaced_atom_of_the_slab": "W, by 0.93 Å, with its neighbours 1 W at 2.37, 1 W at 2.53, 1 W at 2.59, 1 W at 2.69 Å", "adatom's_Bader_charge_e": -0.3, "adatom's_Hirshfeld_moment_muB": -0.02, "cell's_moment_muB": 12.92, "change_in_the_work_function_eV": 0.07, "adatom's_rough_share_of_the_motion_along_the_path": 0.87, "atoms_around_the_adatom_A": "W 0.00 0.00 0.00; W -2.25 -0.26 -0.68; W 2.27 -0.28 -0.70; W 0.02 1.22 -2.28; W 0.02 -1.82 -2.18; W -1.63 2.59 -0.86; W 1.73 2.90 -0.88; W 1.71 -3.24 -0.87; W -1.71 -3.58 -0.90"}, "saddle of the exchange": {"energy_over_the_lowest_site_eV": 2.207, "nearest_neighbours_A": "1 W at 2.43, 1 W at 2.63, 1 W at 2.69, 1 W at 2.73", "height_over_the_clean_slab's_outermost_atom_A": 0.63, "most_displaced_atom_of_the_slab": "W, by 1.74 Å, with its neighbours 1 W at 2.43, 1 W at 2.63, 1 W at 2.69, 1 W at 2.73 Å", "adatom's_Bader_charge_e": -0.25, "adatom's_Hirshfeld_moment_muB": -0.16, "cell's_moment_muB": 12.98, "change_in_the_work_function_eV": 0.05, "adatom's_rough_share_of_the_motion_along_the_path": 0.42, "atoms_around_the_adatom_A": "W 0.00 0.00 0.00; W -0.67 0.66 -2.24; W 1.10 2.32 -0.58; W -2.37 -1.14 -0.58; W 1.93 -1.93 0.00; W -2.01 2.12 -0.62; W 2.45 0.52 -2.02; W -0.55 -2.48 -2.02; W 0.96 -0.97 -3.73"}, "other site 1": {"energy_over_the_lowest_site_eV": 0.001, "place": "0.2 Å from a fourfold hollow", "nearest_neighbours_A": "1 W at 2.55, 2 W at 2.57, 1 W at 2.62, 1 W at 2.96", "height_over_the_clean_slab's_outermost_atom_A": 1.42, "most_displaced_atom_of_the_slab": "W, by 0.27 Å", "adatom's_Bader_charge_e": -0.41, "adatom's_Hirshfeld_moment_muB": 0.01, "cell's_moment_muB": 12.78, "change_in_the_work_function_eV": -0.3, "atoms_around_the_adatom_A": "W 0.00 0.00 0.00; W 1.50 -1.50 -1.41; W -1.46 -1.60 -1.40; W 1.60 1.46 -1.40; W -1.57 1.57 -1.39; W 0.01 -0.01 -2.96"}, "other site 2": {"energy_over_the_lowest_site_eV": 0.0, "place": "0.3 Å from a fourfold hollow", "nearest_neighbours_A": "1 W at 2.55, 2 W at 2.57, 1 W at 2.62, 1 W at 2.96", "height_over_the_clean_slab's_outermost_atom_A": 1.43, "most_displaced_atom_of_the_slab": "W, by 0.40 Å", "adatom's_Bader_charge_e": -0.41, "adatom's_Hirshfeld_moment_muB": 0.01, "cell's_moment_muB": 12.79, "change_in_the_work_function_eV": -0.3, "atoms_around_the_adatom_A": "W 0.00 0.00 0.00; W -1.50 -1.50 -1.41; W -1.59 1.46 -1.40; W 1.46 -1.59 -1.40; W 1.57 1.57 -1.39; W 0.00 -0.01 -2.96"}, "other site 3": {"energy_over_the_lowest_site_eV": 1.931, "nearest_neighbours_A": "2 W at 2.38, 2 W at 2.67", "height_over_the_clean_slab's_outermost_atom_A": 0.87, "most_displaced_atom_of_the_slab": "W, by 0.93 Å, with its neighbours 1 W at 2.38, 1 W at 2.54, 1 W at 2.56, 1 W at 2.68 Å", "adatom's_Bader_charge_e": -0.3, "adatom's_Hirshfeld_moment_muB": -0.03, "cell's_moment_muB": 12.88, "change_in_the_work_function_eV": 0.08, "atoms_around_the_adatom_A": "W 0.00 0.00 0.00; W 2.28 0.01 -0.67; W -2.28 -0.02 -0.68; W 0.00 1.51 -2.20; W 0.00 -1.52 -2.20; W 1.68 2.90 -0.84; W -1.68 -2.90 -0.84; W -1.72 3.25 -0.87; W 1.72 -3.25 -0.87"}}, "in_the_other_searches": {"RPBE": {"lowest site": {"place": "0.3 Å from a fourfold hollow", "nearest_neighbours_A": "1 W at 2.57, 2 W at 2.61, 1 W at 2.62, 1 W at 2.99", "size_of_the_adatom's_moment_muB": 0.0}, "saddle of the easiest hop": {"nearest_neighbours_A": "1 W at 2.40, 1 W at 2.43, 1 W at 2.62, 1 W at 2.83", "size_of_the_adatom's_moment_muB": 0.0}}}, "clean_surface": {"work_function_eV": {"r²SCAN+rVV10": 4.43, "PBEsol": 4.42, "RPBE": 4.17}, "top_layer's_d_band_centre_from_the_Fermi_level_eV": {"r²SCAN+rVV10": {"W": 0.11}}, "largest_Hirshfeld_moment_of_an_atom_muB": {"r²SCAN+rVV10": 0.47, "PBEsol": 0.0, "RPBE": 0.0}}, "free_atom": {"moment_muB": {"r²SCAN+rVV10": 6.0, "PBEsol": 6.0, "RPBE": 6.0}, "note": "Each is that method's lowest state, while the real atom has 4 unpaired electrons (by ASE's table)."}, "notes_on_the_results": {"doubts": ["At the lowest site an atom far from the adatom has moved by 0.5 Å, so its energy probably depends on the cell's size.", "At the saddle of the hop an atom far from the adatom has moved by 0.4 Å, so its energy probably depends on the cell's size.", "At the saddle of the exchange an atom far from the adatom has moved by 0.4 Å, so its energy probably depends on the cell's size.", "At the other site 2 an atom far from the adatom has moved by 0.4 Å, so its energy probably depends on the cell's size.", "For the clean slab, the program warned in r²SCAN+rVV10 that a lower electronic state was seen but not reached.", "The clean slab is magnetic in r²SCAN+rVV10 (up to 0.47 μB on an atom), but not in PBEsol and RPBE. That magnetism may be an error of the functional, which its values then carry."]}, "run_times": ["r²SCAN+rVV10 relaxation of a bulk metal in the DFT code (1 atoms): 9 s on 8 vCPUs (AMD EPYC).", "r²SCAN+rVV10 relaxation of a clean slab (96 atoms): 1,709 s on 16 vCPUs (AMD EPYC).", "search for sites and paths on the learned potential PET-MAD-S v1.6.0 (97 atoms): 379 s on 8 vCPUs (AMD EPYC).", "r²SCAN+rVV10 single points that steer the search in the DFT code, 18 runs (97 atoms): 163 to 3,050 s each on 16 vCPUs (AMD EPYC).", "search for sites and paths on the learned potential PET-OMAD-S v1.0.0, corrected to the DFT points so far, 9 runs (97 atoms): 1,673 to 5,033 s each on 8 vCPUs (AMD EPYC, Intel Xeon).", "r²SCAN+rVV10 points that settle a minimum, and its search for lower states, in the DFT code, 6 runs (97 atoms): 1,121 to 1,834 s each on 16 vCPUs (AMD EPYC).", "r²SCAN+rVV10 points that settle a saddle, and its search for lower states, in the DFT code, 11 runs (97 atoms): 1,489 to 9,498 s each on 16 vCPUs (AMD EPYC).", "search for sites and paths on the learned potential PET-OMAD-S v1.0.0, corrected to the DFT points so far, 7 runs (97 atoms): 888 to 2,223 s each on 16 vCPUs (AMD EPYC, Intel Xeon).", "r²SCAN+rVV10 single point of a clean slab, with the search for lower states, in the DFT code (96 atoms): 4,902 s on 16 vCPUs (AMD EPYC).", "r²SCAN+rVV10 states of a free atom in the DFT code (1 atoms): 31 s on 8 vCPUs (AMD EPYC).", "r²SCAN+rVV10 single points for the adatom's vibrations in the DFT code, 3 runs (97 atoms): 1,441 to 1,646 s each on 16 vCPUs (AMD EPYC).", "PBEsol relaxation of a bulk metal in the DFT code (1 atoms): 8 s on 8 vCPUs (AMD EPYC).", "PBEsol relaxation of a clean slab, 2 runs (96 atoms): 51 to 537 s each on 16 vCPUs (AMD EPYC).", "PBEsol single point of a clean slab, with the search for lower states, in the DFT code (96 atoms): 509 s on 16 vCPUs (AMD EPYC).", "PBEsol states of a free atom in the DFT code (1 atoms): 13 s on 8 vCPUs (AMD EPYC).", "PBEsol points that settle a saddle, and its search for lower states, in the DFT code, 3 runs (97 atoms): 1,265 to 2,463 s each on 16 vCPUs (AMD EPYC, Intel Xeon).", "PBEsol points that settle a minimum, and its search for lower states, in the DFT code, 3 runs (97 atoms): 811 to 888 s each on 16 vCPUs (AMD EPYC).", "RPBE relaxation of a bulk metal in the DFT code (1 atoms): 7 s on 8 vCPUs (AMD EPYC).", "RPBE relaxation of a clean slab, 2 runs (96 atoms): 40 to 506 s each on 16 vCPUs (AMD EPYC).", "RPBE single point of a clean slab, with the search for lower states, in the DFT code (96 atoms): 444 s on 16 vCPUs (AMD EPYC).", "RPBE states of a free atom in the DFT code (1 atoms): 13 s on 8 vCPUs (AMD EPYC).", "RPBE points that settle a saddle, and its search for lower states, in the DFT code, 8 runs (97 atoms): 762 to 2,319 s each on 16 vCPUs (AMD EPYC, Intel Xeon).", "RPBE points that settle a minimum, and its search for lower states, in the DFT code, 5 runs (97 atoms): 716 to 1,321 s each on 16 vCPUs (AMD EPYC, Intel Xeon).", "RPBE single points that steer the search in the DFT code, 5 runs (97 atoms): 52 to 419 s each on 16 vCPUs (AMD EPYC, Intel Xeon)."]}